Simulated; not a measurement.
{"step": "Al(N(CH3)2)2I* → Al(N(CH3)2)I* + N(CH3)2*", "face": "Al₃Sc(111)", "about": "Part of a network of reactions for the thermal atomic layer deposition of Al3Sc on itself. The slab was cut from the crystal at rev-vdW-DF2's lattice (a = 4.094 Å), and is 7.3 Å thick, with its lowest 50% of atoms held and Al and Sc outermost. In rev-vdW-DF2 it had the lowest surface energy of 9 endings of 5 low-index faces that aren't polar, each in its smallest cell, at chemical potentials midway between those of the film's equilibria with its two neighbouring solids. In rev-vdW-DF2's tests of this slab with Cl, CO and an adatom, a finer k-mesh than the energies' moved an energy of adsorption by up to 0.03 eV (2.3%), a wider cell (where the site was the same) by 0.04 eV (2.8%), and more held layers by 0.11 eV (7.6%), where the percentages are of those energies' mean size.", "method": "Plane-wave PAW DFT in our DFT code. rev-vdW-DF2 made the structures and vibrations, from starts that learned potentials proposed, and r²SCAN+rVV10, optB88-vdW and RPBE are single points on those structures. optB88-vdW is close kin to rev-vdW-DF2, so their agreement shows little, and RPBE has no dispersion, so it binds large fragments too weakly. A star marks what is adsorbed. Each fragment is alone in its cell on a clean face, where a film that grows is crowded and rough. Energies are electronic, with no zero-point energy unless they say so. The slab is Al48Sc16, with its lowest 32 atoms held, in a cell of 1.16 nm² by 25 Å, with a dipole correction. Its k-mesh is 2×2 shifted for structures and 3×3 shifted for energies, which are extrapolated from a Gaussian smearing of 0.2 eV. Each energy had a search for lower electronic states. rev-vdW-DF2's also tested for a magnet, and the other methods have spin only where it found one. Wavenumbers are with the slab held still, so by the reduced mass the stretch of a bond to one of its atoms is too low, by up to about half where that atom is much the lighter. Reactants and products are each at their lowest found, and apart, from runs that aren't among those timed here. Free molecules and solids were relaxed in rev-vdW-DF2 too, in cells and meshes of their own, and each method has one cutoff for them and the slab. Atoms count as bonded within 1.22 times the sum of their covalent radii plus 0.1 Å, and hollows of different stacking aren't told apart.", "search": "The learned potential PET-MAD began 18 scans and 40 guesses with the bonds half made, and refined the lowest, which it also tried at 24 other places. Another learned potential climbed from 32 copies of the lowest tops. DFT tried 4 of the lowest paths, and a lower one may exist. Moves between sites and conformers are taken to be faster than the step. One calculator jumped between all these structures, which is the likely cause of any warning on its trajectory's energy.", "known_errors": ["Against 15 barriers of small molecules on Ru, Rh, Ir and NiAl, derived from measurements (three are those of functionals that match molecular beams, one of them RPBE), the mean absolute error was 0.41 eV (46% of the mean size) in rev-vdW-DF2, 0.50 (55%) in r²SCAN+rVV10, 0.35 (39%) in optB88-vdW and 0.16 (18%) in RPBE. On average rev-vdW-DF2 put the 7 from the gas 0.56 eV (77%) too low, the 5 splittings on the surface 0.29 eV (31%) too low and the 3 recombinations 0.28 eV (22%) too high. In rev-vdW-DF2, 29 differences between them of over 0.2 eV (0.87 on average) were 58% off, and 86% had the right sign. So rev-vdW-DF2 missed our pass mark (0.2 eV and 25%, with differences under 50% off and 85% right in sign). RPBE met it. Trends between faces are barely tested. No measured case had a halogen, a precursor or a large ligand, or was on Mo or a silicide.", "In all 26 whole reactions that were checked against tabulated enthalpies (of metal halides, carbonyls and RuO₄), all four methods put the way from the gaseous precursor to the film too far uphill, by a mean 1.6 to 1.9 eV a molecule (47% to 57% of the mean size). Their spread doesn't show this error, and how it's shared among the steps is unknown.", "A random 162 steps were searched again on PET-MAD alone, about three times as hard and from another seed. In rev-vdW-DF2 its top was over 0.1 eV lower (about 14% of a typical barrier) in 24, and that much higher in 11. Only 10 of the lower ones were converged saddles that lead to the products, and those were at most 0.5 eV lower.", "As a test of the program alone, VASP made r²SCAN+rVV10 single points on the same structures for 1099 steps of smaller fragments without spin. Its barriers differed from our DFT code's by a mean 0.004 eV (0.6% of their mean size), and by at most 0.03."], "outcome": "The top is a saddle that was converged on DFT's forces, with a negative curvature along its mode. DFT relaxations from its two sides gave the structures before and after it. Those could stop at 0.05 eV/Å, so either may be a shelf and no true minimum.", "top_above_the_reactants_eV": {"rev-vdW-DF2": 0.65, "r²SCAN+rVV10": 0.69, "optB88-vdW": 0.7, "RPBE": 0.72, "range": "0.07 eV, 10% of their mean size (0.05 eV without RPBE)"}, "top_above_the_free_molecule_eV": {"rev-vdW-DF2": -1.55, "r²SCAN+rVV10": -1.61, "optB88-vdW": -1.6, "RPBE": 0.14, "range": "1.75 eV, 143% of their mean size (0.06 eV without RPBE)", "signs": "differ, but only by RPBE's"}, "reaction_energy_eV": {"rev-vdW-DF2": 0.11, "r²SCAN+rVV10": 0.12, "optB88-vdW": 0.14, "RPBE": -0.06, "range": "0.20 eV, 186% of their mean size (0.03 eV without RPBE)", "signs": "differ, but only by RPBE's"}, "rates": {"about": "By transition-state theory, at kT/h over the highest in free energy of the top and the two sides, with no tunnelling, diffusion or count of equivalent paths. Where two fragments meet, a constant is per site, and is to be multiplied by both coverages. The adsorbate's atoms vibrate harmonically on a rigid slab, with imaginary modes and those under 50 cm⁻¹ raised to that, which understates the entropy of what is loosely bound.", "°C": [200, 300, 400], "forward": {"rev-vdW-DF2_zero_point_change_to_the_top_eV": -0.06, "rev-vdW-DF2_prefactor_over_the_top_at_300_°C_per_s": "9.8e+12", "log10_rate_constant_per_s": {"rev-vdW-DF2": [6.7, 7.8, 8.6], "r²SCAN+rVV10": [6.3, 7.5, 8.4], "optB88-vdW": [6.1, 7.4, 8.2], "RPBE": [6.0, 7.2, 8.1], "range": [0.7, 0.6, 0.5], "range_without_RPBE": [0.6, 0.4, 0.4]}}, "backward": {"rev-vdW-DF2_zero_point_change_to_the_top_eV": -0.01, "rev-vdW-DF2_prefactor_over_the_top_at_300_°C_per_s": "1.1e+12", "log10_rate_constant_per_s": {"rev-vdW-DF2": [6.4, 7.4, 8.1], "r²SCAN+rVV10": [6.1, 7.2, 7.9], "optB88-vdW": [6.2, 7.2, 8.0], "RPBE": [3.9, 5.3, 6.3], "range": [2.5, 2.1, 1.8], "range_without_RPBE": [0.3, 0.2, 0.2]}}, "from_the_gas": {"about": "Of an ideal gas that is trapped at every collision, and then either leaves or takes this step, on 15 sites a nm².", "collisions_per_site_and_s_at_10_Pa": [5200.0, 4700.0, 4400.0], "log10_chance_per_collision": {"rev-vdW-DF2": [0.0, 0.0, 0.0], "r²SCAN+rVV10": [0.0, 0.0, 0.0], "optB88-vdW": [0.0, 0.0, 0.0], "RPBE": [-8.5, -8.2, -7.9], "range": [8.5, 8.2, 7.9], "range_without_RPBE": [0.0, 0.0, 0.0]}}}, "in_rev-vdW-DF2": {"apart": {"Al(N(CH3)2)2I*": "Al to 2 Al and 1 Sc; N to 1 Sc; N to 1 Al", "Al(N(CH3)2)I*": "Al to 2 Al and 1 Sc; N to 1 Sc", "N(CH3)2*": "N to 1 Al and 1 Sc"}, "along_the_path": {"before": {"eV_against_the_top_on_the_structures_mesh": -0.64, "parting_Al1–N6_Å": 1.94, "bonded": "Al to 2 Al and 1 Sc; N to 1 Al; N to 1 Sc"}, "top": {"eV_against_the_top_on_the_structures_mesh": 0.0, "parting_Al1–N6_Å": 2.77, "bonded": "Al to 2 Al and 1 Sc; N to 1 Al and 1 Sc; C to 1 Sc; H to 1 Sc; N to 1 Sc"}, "after": {"eV_against_the_top_on_the_structures_mesh": -0.14, "parting_Al1–N6_Å": 3.72, "bonded": "Al to 2 Al and 1 Sc; N to 1 Al and 1 Sc; C to 1 Sc; H to 1 Sc; N to 1 Sc"}}, "at_the_top": {"bonds_to_the_slab_Å": {"Al1–Al(s)": [2.62, 2.71], "Al1–Sc(s)": [2.85], "N6–Al(s)": [2.03], "N6–Sc(s)": [2.52], "C7–Sc(s)": [2.66], "H10–Sc(s)": [2.25], "N15–Sc(s)": [2.4]}, "own_bonds_Å": {"C2–N6": 1.48, "N6–C7": 1.46, "Al1–N15": 1.89, "C11–N15": 1.48, "N15–C16": 1.47, "Al1–I20": 2.54}, "bader_charge_e": -1.27, "bader_charges_e": {"Al1": 1.11, "C2": 0.28, "N6": -1.37, "C7": 0.27, "C11": 0.29, "N15": -1.4, "C16": 0.31, "I20": -0.71}, "work_function_eV": {"clean": 4.43, "with_it": 4.13}, "d_band_centre_of_the_bonded_atoms_when_clean_eV": 1.95, "largest_move_of_a_slab_atom_Å": 0.27, "wavenumbers_cm-1": "112i 23 35 71 76 101 122 133 161 167 182 212 231 241 257 268 268 276 323 335 371 430 489 553 875 901 1011 1019 1072 1075 1089 1089 1107 1123 1178 1204 1359 1380 1383 1402 1408 1410 1422 1429 1433 1438 1446 1487 2548 2870 2873 2875 2918 2924 2928 2938 2968 2977 2993 3005", "structure_Å": "Al1 0.00 0.00 2.13; C2 2.30 2.51 2.63; H3 1.94 2.25 3.64; H4 3.26 3.04 2.73; H5 1.58 3.20 2.17; N6 2.43 1.28 1.81; C7 3.44 0.44 2.44; H8 3.30 -0.63 2.22; H9 3.43 0.56 3.54; H10 4.51 0.71 2.16; C11 -2.61 0.34 3.10; H12 -2.43 0.27 4.19; H13 -2.71 -0.68 2.70; H14 -3.58 0.86 2.95; N15 -1.53 1.08 2.43; C16 -1.37 2.37 3.12; H17 -0.57 2.97 2.67; H18 -2.31 2.95 3.04; H19 -1.15 2.22 4.19; I20 0.74 -1.13 4.28; Sc(s) -1.56 1.12 0.02; Al(s) 1.36 1.14 0.08; Al(s) -0.10 -1.45 -0.05; Sc(s) 4.16 1.14 -0.02"}}, "notes": ["No barrier was sought between the gas and its adsorbed state."], "run_times": ["a search for a fragment's poses with the learned potential PET-MAD (84 atoms): 301 s on 16 vCPUs (AMD EPYC).", "a search for a step's saddles with the learned potential PET-MAD (84 atoms): 1,133 s on 16 vCPUs (AMD EPYC).", "rev-vdW-DF2 search for a saddle and its ends in our DFT code, with the learned potential PET-MAD choosing the steps, 2 runs (84 atoms): 266 to 509 s each on 16 vCPUs (AMD EPYC).", "rev-vdW-DF2 relaxation of a slab in our DFT code (64 atoms): 17 s on 16 vCPUs (AMD EPYC).", "rev-vdW-DF2 single point on a slab in our DFT code, with a search for lower electronic states, 3 runs (64 to 84 atoms): 14 to 580 s each on 16 vCPUs (AMD EPYC, Intel Xeon).", "r²SCAN+rVV10 single point on a slab in our DFT code, with a search for lower electronic states, 2 runs (64 to 84 atoms): 59 to 82 s each on 16 vCPUs (AMD EPYC).", "optB88-vdW single point on a slab in our DFT code, with a search for lower electronic states, 2 runs (64 to 84 atoms): 23 to 68 s each on 16 vCPUs (AMD EPYC, Intel Xeon).", "RPBE single point on a slab in our DFT code, with a search for lower electronic states, 2 runs (64 to 84 atoms): 12 to 39 s each on 16 vCPUs (AMD EPYC, Intel Xeon).", "searches for saddles and their ends with a learned potential, and not DFT (84 atoms): 26 s on one shared H100.", "rev-vdW-DF2 force constants of an adsorbate by finite differences in our DFT code, 4 runs (84 atoms): 305 to 776 s each on 16 vCPUs (AMD EPYC, Intel Xeon)."]}